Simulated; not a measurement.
{"formula": "SnO2", "space_group": "P4_2/mnm", "property": "an insulator's onset of absorption, refractive index and limiting solar efficiency", "method": {"name": "an absorption spectrum, starting from the crystal as relaxed in r²SCAN", "program": "dft", "settings": {"gap": "own", "wavelength": 589, "thickness": 500}, "run_in": "r²SCAN", "by_quantity": ["optical gap: r²SCAN with independent particles and r²SCAN's gap, where absorption reaches 1 per μm", "birefringence: r²SCAN with independent particles and r²SCAN's gap, at long wavelengths; in size", "electronic permittivity: r²SCAN with independent particles and r²SCAN's gap; a mean over directions", "refractive index: r²SCAN with independent particles and r²SCAN's gap, at long wavelengths; a mean over directions"], "in_general": "Direct transitions are summed as independent particles, usually on r²SCAN's bands, and all are moved by one shift, to the chosen method's least direct gap. Excitons, local fields, phonons and spin–orbit coupling are left out. Abbe numbers are typically a quarter too high, and absorption near the edge is often only half the measured. The DFT code gives the shifted dielectric function and the gap's transitions, from few k-points, since it interpolates by k·p theory. Our own scripts work out the absorption, indices, Kane energy and a film's limiting efficiency under NREL's ASTM G173 spectrum."}, "values": {"photon_energy_at_which_absorption_reaches_1_per_μm_in_eV": "2.57 (0.80 eV above the gap)", "height_of_the_onset_of_absorption_above_the_band_gap_in_eV": 0.8, "Kane_energy_of_the_transition_across_the_least_direct_gap_in_eV": 0.0, "spread_of_the_onset_of_absorption_between_polarisations_in_eV": 0.73, "absorption_coefficient_at_589_nm_in_per_μm": 0.01, "limiting_solar_efficiency_of_a_film_500_nm_thick_in_%": 7.2, "refractive_index_at_589_nm": 2.1, "refractive_index_at_589_nm_if_that_lies_below_the_direct_gap": null, "long-wave_refractive_index_by_independent_particles": 2.02, "electronic_permittivity_by_independent_particles": 4.07, "birefringence_at_589_nm": 0.051, "birefringence_at_589_nm_if_that_lies_below_the_direct_gap": null, "long-wave_birefringence_by_independent_particles": 0.081, "Abbe_number": null}, "structure": {"cell": {"a": 4.76, "c": 3.201}, "sites": [["Sn", "2a", 0, 0, 0], ["O", "4f", 0.3059, 0.3059, 0]], "relaxed_in": "r²SCAN", "starting_structure": "a measured one from the Crystallography Open Database"}, "notes_on_the_results": {"notes": ["Optical spectrum by independent particles, in the DFT code with r²SCAN, without excitons, local fields, phonons or spin–orbit coupling. The least direct gap is the same as in r²SCAN, 1.77 eV. That is also its band gap.", "The transition across r²SCAN's least direct gap, at Γ, is forbidden or nearly so: its Kane energy 2|p|²/m is under 0.01 eV. The first one at that point whose mean Kane energy is 1 eV or more lies 0.77 eV higher.", "Averaged over polarisations, absorption reaches 1 per μm (10⁴ cm⁻¹) at 2.57 eV, which is 0.80 eV above the band gap of 1.77 eV, and 10 per μm at 4.06 eV. At 589 nm (2.10 eV) it is 0.01 per μm. Direct absorption that is under 1 per μm, but can still matter in a thick piece, begins at the least direct gap of 1.77 eV.", "Some polarisation reaches 1 per μm at 2.55 eV, and at 3.28 eV all of them do, a spread of 0.73 eV. By axis, it is first reached at 2.55 eV across c and 3.28 eV along c.", "Up to 9 eV, the mean ε₂ has a peak of 4.0 at 7.6 eV.", "With the ions held, the mean permittivity is 4.07 in the static limit, for a long-wave index of 2.02 and a birefringence of 0.081. At 589 nm the mean refractive index is 2.10 (2.08 across c and 2.13 along c), with a birefringence of 0.051. That photon's energy lies above the direct gap, so the index there is the real part of a complex one, and can change fast with the wavelength. The mean index rises by 0.1286 from 656 to 486 nm, for an Abbe number of 8.5, which doesn't count, since the crystal absorbs at or near those wavelengths.", "Sunlight (AM1.5G) offers 20.5 mA/cm² above the band gap of 1.77 eV, of which a film 500 nm thick on a mirror, with no reflection at its front, absorbs 5.5. With only the radiative loss of a perfect absorber with that gap, the film's efficiency would be 7.2%."]}, "run_times": {"this_calculation": ["r²SCAN single point with independent-particle optics, 2 runs (6 atoms, 216 k-points): 15 s (1 k-point for the optics, 9 empty bands) and 2.4 min (18 empty bands) on 4 vCPUs (Intel Xeon)."]}}